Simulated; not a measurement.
{"formula": "Ca5Rh2", "space_group": "C2/c", "property": "Bader charges", "method": {"name": "r²SCAN, with Bader's analysis of the density", "program": "our DFT code", "known_error": "In our tests on over 100 crystals, our DFT code's and VASP's mean charges of an element differed by 0.01 e in the median, and by about 0.3 e at most, in perchlorates, where our DFT code's match a calculation with all the electrons."}, "notes": ["Sites are numbered by element in the order of the structure's list, and are given only where an element's atoms differ by 0.05 e or more.", "A Bader charge is not an oxidation state: in a salt it's usually smaller, and in an alloy it also counts how the atoms share the space.", "Our own script averages the atoms' charges, and gives any maximum of the density on a bond between two like atoms of a non-metal or metalloid to those atoms.", "Electrons between the atoms, as in an electride, count as an atom's unless the density has a maximum there."], "values": {"mean_charges_e": {"Ca": 1.17, "Rh": -2.92}, "charges_of_unlike_sites_e": {"Ca1": 1.2, "Ca2": 1.18, "Ca3": 1.14}, "mean_basin_volumes_Å3": {"Ca": 18.0, "Rh": 53.2}}, "structure": {"cell": {"a": 16.099, "b": 6.487, "c": 7.585, "beta": 97.4}, "sites": [["Ca", "4e", 0, 0.0732, 0.25], ["Ca", "8f", 0.0892, 0.3898, 0.9163], ["Ca", "8f", 0.216, 0.082, 0.3238], ["Rh", "8f", 0.1112, 0.2127, 0.5835]], "relaxed_in": "r²SCAN", "starting_structure": "a calculated one from the Alexandria database"}, "ground_state": {"method": "r²SCAN", "program": "our DFT code", "energy_above_hull_meV_per_atom": 0, "magnetic_order": "none"}, "run_times": {"this_property": ["Our DFT code, r²SCAN single point with Bader charges (14 atoms, 240 k-points): 16 s on 16 vCPUs (AMD EPYC)."]}}